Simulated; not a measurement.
{"formula": "La4YMg5", "space_group": "P4/mmm", "property": "magnetic ground state among collinear orders", "method": {"name": "r²SCAN", "program": "dft", "known_error": "On metals with no moment on V to Ni or in an f shell in our tests, it told rightly whether a magnet has a net moment or is an antiferromagnet in 4 of 7, gave moments to 7 of 18 that have no magnetic order, and made weak magnets' moments several times too large. Its competing phases and elements may have used any of our builds. Put on one zero, their energies agreed within 0.13 meV per atom in nine of ten, but about one magnetic run in fifty ended in another state."}, "notes": ["The moments are spins alone, and a site's is that within a sphere whose radius is about 0.4 of its atom's shortest bond.", "A label such as La1 counts that element's sites, in the structure's order.", "The polarisation is averaged over about 0.1 eV, and is negative since it favours the spin of the negative moments."], "caution": "Some of these results are doubtful; see the notes after them.", "structure": {"cell": {"a": 3.941, "c": 19.775}, "sites": [["La", "2g", 0, 0, 0.1946], ["La", "2g", 0, 0, 0.3974], ["Y", "1a", 0, 0, 0], ["Mg", "1d", 0.5, 0.5, 0.5], ["Mg", "2h", 0.5, 0.5, 0.0907], ["Mg", "2h", 0.5, 0.5, 0.2962]], "relaxed_in": "r²SCAN", "starting_structure": "a calculated one from the Alexandria database"}, "values": {"magnetic_order": "ferrimagnetic", "kind_of_order_is_decided_in_this_method": false, "net_moment_μB_per_formula_unit": 0.02, "magnetisation_T": 0.001, "site_moments_μB": {"La1": -0.07, "La2": 0.04, "Y": 0.05}, "spin_polarisation_at_fermi_level_percent": -3, "list_of_orders": [{"order": "weak moments", "energy_meV_per_magnetic_atom": 0}, {"order": "no moments", "energy_meV_per_magnetic_atom": 0.5}]}, "ground_state": {"method": "r²SCAN", "program": "dft", "energy_above_hull_meV_per_atom": 4}, "notes_on_the_results": {"notes": ["By their coarse meshes of k-points, the list's energies can be several meV off.", "The magnetic order is undecided, since the lowest states are too close to rank with confidence. The values are for one of them. Spins are opposed in all of the La1–Y pairs at 3.85 Å and in none of the La1–La1 pairs at 3.94 Å. DFT often gives a metal weak moments that the real one lacks, so this one's may not be real.", "No state is clearly lower than this one, of those found from eight collinear starts. The list's distances and energies, per La or Y atom, are from rougher runs with fewer k-points, on the structure relaxed from parallel spins. With the full k-points, and relaxed only where that promised a gain, the best other state whose large spins aren't parallel, which has no moments, lies 0.2 meV per La or Y atom higher. One rougher run, whose opposed spins are slight within the atomic spheres, ended 1.9 meV per La or Y atom below parallel spins, and isn't counted among the other states."]}}